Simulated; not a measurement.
{"formula": "Ru2Si3", "space_group": "Pbcn", "property": "point defect", "of": {"defect": "Si vacancy", "site": ["Si", "8d", 0.1792, 0.0631, 0.5869]}, "method": {"name": "r²SCAN supercell at one k-point, searched from several starting structures in PBEsol, corrected for its size, and set against HSE06's band edges, with the energies of the states that are stable or nearly so from a larger supercell of 160 atoms", "program": "VASP 6.6.1, with our DFT code for the band edges and the permittivity, and pydefect 0.10.1 for the correction", "known_error": "This sort of defect wasn't checked systematically, but donors' levels deeper than 0.1 eV were 0.4 eV from measured ones on average, and anion vacancies' 0.6 eV; formation energies were 0.5 eV off for Schottky and Frenkel pairs, nearly all in halides, and a like calculation of neutral oxygen vacancies was 0.8 eV off; those tests had no larger supercell."}, "notes": ["An element's sites are numbered in the order in which the structure lists them.", "The remaining notes are on the crystal's structure and ground state.", "In an intermetallic compound, boride, carbide or silicide of a transition metal, the gap in r²SCAN can be too wide as well as too narrow."], "caution": "Some of these results are doubtful; see the notes after them.", "structure": {"cell": {"a": 11.084, "b": 8.946, "c": 5.536}, "sites": [["Ru", "4c", 0, 0.0399, 0.25], ["Ru", "4c", 0, 0.5761, 0.25], ["Ru", "8d", 0.2456, 0.1877, 0.2372], ["Si", "8d", 0.0739, 0.2062, 0.9428], ["Si", "8d", 0.1328, 0.3972, 0.3964], ["Si", "8d", 0.1792, 0.0631, 0.5869]], "relaxed_in": "r²SCAN", "starting_structure": "a calculated one from the Materials Project"}, "values": {"host_band_gap_eV": 1.09, "stable_charges": [-3, -4], "further_charges_may_be_stable": true, "transition_levels": [{"charges": "-3/-4", "above_valence_band_eV": null, "below_conduction_band_eV": null}], "formation_energy_with_fermi_level_at_valence_band_top_eV": {"-3": null, "-4": 4.0}, "formation_energy_with_fermi_level_in_mid_gap_eV": 1.81, "growth_for_these_energies": {"favours_the_defect": "most", "chemical_potentials_from_elements_at_0_K_eV": {"Si": -0.48}, "in_equilibrium_with": ["solid RuSi from the Materials Project"]}, "opposite_growth": {"chemical_potentials_from_elements_at_0_K_eV": {"Si": -0.28}, "in_equilibrium_with": ["solid RuSi₂ from the Materials Project"], "adds_to_formation_energy_eV": 0.2}}, "ground_state": {"method": "r²SCAN", "program": "our DFT code", "energy_above_hull_meV_per_atom": 0, "magnetic_order": "none"}, "notes_on_the_results": {"notes": ["Charges from +2 to −4 were calculated, in a supercell of 80 atoms whose images lie 10.5 Å apart. There, at one mean-value k-point, away from Γ, VASP relaxed 52 defect structures with PBEsol, and then, with r²SCAN, the best at each charge that the defect held. A relaxation stops, often at its first step in the second functional, once it is predicted to gain under 4 meV more in the first or 8 meV in the second, and that gain is counted. One that runs out of steps may have up to 50 meV left. The size correction (after Kumagai and Oba) uses a static permittivity of 45 to 81 by axis. Each of three sites of Si had its own search through the charges. The numbers here are for the site Si3, on which the defect costs least in r²SCAN, to within 0.1 eV, in mid-gap.", "Aligned by the mean electrostatic potential, HSE06's valence-band top lies 0.25 eV below r²SCAN's, and its conduction-band bottom 0.15 eV above r²SCAN's, whose gap is 0.69 eV with the supercell's settings. Unless it is said below, a deep level stays put while those edges move, so its depth changes by that edge's shift.", "With r²SCAN, VASP also relaxed the states that are stable or nearly so in a larger supercell, of 160 atoms whose images lie 14.2 Å apart, and corrected them likewise. That changed their energies by −0.08 eV at +2, −0.05 eV at −2 and −0.12 eV at −4. The results include those changes, while the structures and any other state's energy are the first cell's. Counting from the valence-band top, the first cell alone gave (0/−1) not settled; (−1/−2) not settled; (−2/−3) not settled; (−3/−4) not settled. A still larger cell might move the formation energy by up to as much again, either way.", "The level (−3/−4) isn't settled: at a charge of −3, its hole might trap itself in so polar a crystal, and no distortion that would trap it was calculated. It isn't known whether the defect can turn positive.", "At a charge of −4, its 5 nearest Ru (at first 2.35 to 2.73 Å away) move about 0.05 Å outwards, and its 4 nearest Si (at first 2.62 to 2.79 Å away) move by 0.1 to 0.4 Å inwards.", "At a charge of 0 it or the atoms near it can rearrange, but the best such structure that was found misses being stable by 0.44 eV where it comes nearest: its 5 nearest Ru (at first 2.35 to 2.73 Å away) move about 0.05 Å outwards, and its 4 nearest Si (at first 2.62 to 2.79 Å away) move by up to 0.2 Å outwards and 0.2 Å inwards.", "The levels on the other sites are only for information, and are from r²SCAN's energies in the first supercell, counted from HSE06's valence-band top. On Si1 it costs 0.13 eV more in mid-gap, and has (0/−1) not settled; (−1/−2) not settled; (−2/−4) unsettled at 0.48 eV. On Si2 it costs 0.33 eV more in mid-gap, and has (0/−1) not settled; (−1/−2) not settled; (−2/−4) unsettled at 0.65 eV. So a lower state on another site may have been missed.", "These further numbers aren't settled. States at a charge of −1 and −3 aren't counted, since a carrier might trap itself more deeply. A state at a charge of +1 isn't counted, since a carrier is too loosely held for this method to be trusted on its energy. If they are counted, then by r²SCAN's own states, at +2, +1, 0, −1, −2, −3 and −4, (0/−1) lies 0.44 eV inside the valence band, (−3/−4) lies 0.13 eV inside the valence band, the metastable (−2/−3) lies 0.01 eV above the valence-band top, (+1/−4) lies 0.01 eV above the valence-band top and the metastable (−1/−2) lies 0.15 eV above the valence-band top. A carrier in a wide orbital is counted from its band edge there, and moves with it from r²SCAN to HSE06. The energy of so spread a hole depends on the cell. At its one k-point, the perfect crystal's highest filled level lies 0.44 eV below the valence-band top.", "A separate search, for the crystal's doping limits, found this defect lower in the first supercell, with a formation energy at the valence-band top of 3.93 eV at a charge of +1, though perhaps on another site. So a stable charge or a level may be missing or wrong here. Whether a charge more positive than −3 is stable isn't known, since that turns on an energy that this method can't give.", "These numbers aren't settled, and are only for information. With the Fermi level at the valence-band top, the formation energy came out at 3.96 eV or less at a charge of 0, 3.97 eV or less at −1, 3.97 eV or less at −2 and 3.98 eV or less at −3. A bound isn't a run's energy, but that of the next charge with a weakly bound carrier added.", "With the Fermi level less than 0.09 eV below the conduction-band bottom its energy is below zero, so it would form until it had pushed the Fermi level back.", "The remaining notes are on the crystal's structure and ground state.", "Learned potentials relaxed some other structures of this formula and put them higher, and DFT didn't calculate them, so one may still be lower."]}, "run_times": {"this_property": ["Our DFT code, r²SCAN single point (40 atoms, 16 k-points): 28 s on 4 vCPUs (AMD EPYC).", "Our DFT code, HSE06 single point with band energies (40 atoms, 45 k-points, bands at 4 k-points): 5.8 min on 32 vCPUs (AMD EPYC).", "Our DFT code, r²SCAN single point with band energies (40 atoms, 32 k-points, bands at 4 k-points): 14 s on 16 vCPUs (AMD EPYC).", "Our DFT code, r²SCAN DFPT Γ-point phonons, permittivity and Born charges with their ground state (40 atoms, 90 k-points, further k-points of its own for the field's response): 9.1 min on 16 vCPUs (AMD EPYC).", "pydefect, finite-size charge corrections, 65 runs: 2 to 3 s each on 4 vCPUs, summing to 2.6 min.", "Its runs, timed or not, include those on the perfect crystal, and any on an element, but not those behind its hull of competing phases."]}}